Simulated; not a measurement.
{"formula": "Zn2GeO4", "space_group": "R-3", "property": "the band gap as a Kohn–Sham gap plus an explicit derivative discontinuity", "method": {"name": "the GLLB-SC potential, starting from the crystal as relaxed in r²SCAN", "program": "GPAW 26.7.0", "run_in": "GLLB-SC", "in_general": "Kuisma and colleagues' potential (2010) models exact exchange, and jumps when an electron is added. It runs self-consistently on the ground state's structure, in any antiferromagnetic order, without spin–orbit coupling. Against measured gaps (Tran and Blaha's list, 2017), at measured cells, ours err by 0.35 eV without bias for 29 common s–p semiconductors. They average 0.8 eV too high for 19 wide-gap insulators, and 0.9 too low for four copper(I) compounds. GPAW gives the levels and the discontinuity, and our own scripts find the band edges. Any check in JDFTx uses pseudopotentials from an atomic solver of our own, since it can't read GPAW's files."}, "values": {"band_gap_in_GLLB-SC_in_eV": 4.47, "excess_of_the_least_direct_gap_over_the_band_gap_in_GLLB-SC_in_eV": 0}, "structure": {"cell": {"a": 14.249, "c": 9.516}, "sites": [["Zn", "18f", 0.0215, 0.2117, 0.0843], ["Zn", "18f", 0.0243, 0.2152, 0.4172], ["Ge", "18f", 0.0196, 0.2143, 0.7498], ["O", "18f", 0.0027, 0.3279, 0.7485], ["O", "18f", 0.0842, 0.2088, 0.9037], ["O", "18f", 0.0877, 0.2106, 0.5976], ["O", "18f", 0.1015, 0.2142, 0.2501]], "relaxed_in": "r²SCAN", "starting_structure": "a measured one from the Crystallography Open Database"}, "notes_on_the_results": {"notes": ["Band gap in GLLB-SC, by GPAW, on the structure that r²SCAN gave: 4.47 eV, direct, at Γ.", "The Kohn–Sham levels lie 3.13 eV apart, and the derivative discontinuity raises the empty ones by 1.34 eV.", "Band gap in r²SCAN itself, by our DFT code in the ground state: 2.73 eV, direct, at Γ."]}, "run_times": {"this_calculation": ["GPAW, GLLB-SC ground state and band-edge search (42 atoms, 3×3×3 k-mesh): 29 min on 16 vCPUs (AMD EPYC)."]}}